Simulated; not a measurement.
{"formula": "Cs2SrCeO4", "space_group": "P2/m", "property": "refractive index and optical absorption", "method": {"name": "r²SCAN by independent particles, moved to HSE06's gap, without excitons, local fields, phonons or spin–orbit coupling", "program": "dft", "known_error": "In our tests on 54 crystals with direct gaps over 1.2 eV, it missed the refractive index measured below the gap by 3% on average, while Abbe numbers were about a quarter too high, and absorption near the edge was often only half the measured."}, "notes": ["r²SCAN misplaces the f levels of Ce, so the transitions from or to them are unreliable.", "The onsets share the error of HSE06's gap. In our three tests on gaps that end in an empty f level, HSE06 without spin–orbit coupling lay 0 to 1.1 eV above the measured optical gap.", "The remaining notes are on the crystal's structure and ground state.", "The gap in r²SCAN is typically 20 to 30% too narrow, by our tests."], "caution": "Some of these results are doubtful; see the notes after them.", "structure": {"cell": {"a": 6.39, "b": 3.703, "c": 7.182, "beta": 107.66}, "sites": [["Cs", "1a", 0, 0, 0], ["Cs", "1e", 0.5, 0.5, 0], ["Sr", "1f", 0, 0.5, 0.5], ["Ce", "1g", 0.5, 0, 0.5], ["O", "2m", 0.2623, 0, 0.6663], ["O", "2n", 0.2976, 0.5, 0.3282]], "relaxed_in": "r²SCAN", "starting_structure": "a calculated one from the Alexandria database"}, "values": {"refractive_index_at_long_wavelengths": 1.9, "electronic_permittivity": 3.62, "refractive_index_at_589_nm": 1.95, "refractive_index_at_589_nm_by_polarisation": {"at 42° from c": 1.88, "along b": 1.95, "at 24° from a": 2.0}, "birefringence_at_long_wavelengths": 0.114, "birefringence_at_589_nm": 0.126, "abbe_number": 28, "onset_of_direct_absorption_at_1_per_μm_eV": 4.2, "onset_above_band_gap_eV": 0.27, "onset_of_direct_absorption_at_10_per_μm_eV": 4.55, "direct_absorption_at_589_nm_per_μm": 0, "efficiency_of_an_ideal_solar_cell_0.5_μm_thick_by_direct_absorption_percent": 0.0}, "ground_state": {"method": "r²SCAN", "program": "dft", "energy_above_hull_meV_per_atom": 0, "magnetic_order": "none"}, "notes_on_the_results": {"notes": ["Every transition is moved up by 1.57 eV, which makes the least direct gap 3.99 eV, as in HSE06. The band gap in HSE06 is 3.93 eV, and without phonons nothing is absorbed between the two.", "The transition across r²SCAN's least direct gap, at Γ, is forbidden or nearly so: its Kane energy 2|p|²/m is under 0.01 eV. The first transition at that point whose mean Kane energy is 1 eV or more lies 2.92 eV higher.", "Some polarisation reaches 1 per μm at 4.19 eV, and at 4.28 eV all of them do, a spread of 0.09 eV. The first polarisation lies along b and the last at 12° from c, 90° apart.", "Up to 11 eV, the mean ε₂, smoothed by 0.1 eV, has peaks of 2.2 at 5.2 eV, 2.9 at 6.3 eV and 3.4 at 9.9 eV.", "Spin–orbit coupling, which is left out, narrows the band gap by 0.08 eV, and may move the onsets by as much."]}, "run_times": {"this_property": ["HSE06 single point with band energies (8 atoms, 54 k-points, bands at 6 k-points): 84 s on 16 vCPUs (Intel Xeon).", "r²SCAN single point with independent-particle optics (8 atoms, 100 k-points, 50-point k-mesh for the optics, 81 bands, k·p interpolation between the k-points): 41 s on 4 vCPUs (Intel Xeon).", "r²SCAN single point with independent-particle optics (8 atoms, 100 k-points, 1 k-point for the optics, 31 empty bands): 16 s on 4 vCPUs (Intel Xeon).", "Together these used 26 vCPU-minutes."]}}